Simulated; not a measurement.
{"formula": "Sn3(PO4)F3", "space_group": "R3", "property": "pair of antisites", "of": {"defect": "F and O on each other's sites", "charge": 0}, "method": {"name": "r²SCAN supercell, relaxed in a fixed cell", "program": "dft", "known_error": "It wasn't checked against measurement; in our tests larger cells changed it by up to 0.52 eV, and may change it by more where the two atoms aren't neighbours or leave their sites."}, "notes": ["Two nearby atoms of unlike elements, from among F and O, were exchanged in a supercell of 77 atoms that repeats every 12.0 Å, and all atoms were relaxed in the fixed cell.", "Only the neutral defect was calculated, though in a crystal with a gap a charged one may cost less.", "An element's sites are numbered in the order in which the structure lists them.", "The values leave out spin–orbit coupling.", "The remaining notes are on the crystal's structure and ground state.", "The gap in r²SCAN is typically 20 to 30% too narrow, by our tests."], "values": {"energy_to_exchange_two_nearby_atoms_eV": 1.41}, "structure": {"cell": {"a": 11.953, "c": 4.64}, "sites": [["Sn", "9b", 0.0962, 0.5488, 0], ["P", "3a", 0, 0, 0.8362], ["O", "3a", 0, 0, 0.5008], ["O", "9b", 0.0853, 0.9447, 0.9357], ["F", "9b", 0.1315, 0.3966, 0.055]], "relaxed_in": "r²SCAN", "starting_structure": "a measured one from the Crystallography Open Database"}, "ground_state": {"method": "r²SCAN", "program": "dft", "energy_above_hull_meV_per_atom": 0, "magnetic_order": "none"}, "notes_on_the_results": {"notes": ["The cheapest pair is F–O2 (2.86 Å), whose exchange takes 1.41 eV.", "The mean distance to the atoms that were nearest to each site goes from 2.16 to 2.06 Å with O on F's site (2 Sn) and from 1.54 to 1.58 Å with F on O2's site (1 P). The distances that shorten by 0.4 Å or more, to under 3.6 Å, are 1 O–Sn from 3.32 to 2.32 Å, 1 F–Sn from 4.02 to 2.31 Å, 1 Sn–Sn from 4.17 to 3.39 Å, 1 Sn–Sn from 4.14 to 3.58 Å, 1 F–Sn from 3.82 to 3.11 Å, 1 O–Sn from 3.95 to 3.33 Å and 5 more, which may include new bonds. In all, 1 Sn, 1 O and 1 F move by 0.7 to 0.9 Å.", "The crystal's gap in r²SCAN is 4.28 eV, and the swap leaves no level deep in it, and no free electrons or holes. Its empty levels lie down to about 0.1 eV under the conduction band, and its filled levels lie up to about 0.3 eV above the valence band.", "A learned potential (PET-OMat) finds the crystal itself ready to distort, which may be its own error, so DFT started from the undistorted crystal. Other minima weren't looked for, and one may be lower. Also relaxed: F–O2 (2.78 Å), 0.01 eV higher; F–O1 (2.95 Å), 0.19 eV higher. The relaxation kept any symmetry that the pair has, which may be all that stops its atoms from going back."]}, "run_times": {"this_property": ["The learned potential PET-OMat, relaxations of a supercell with an antisite pair (77 atoms, 3 defect positions): 1.8 min on 16 vCPUs (AMD EPYC).", "r²SCAN relaxation in a fixed cell, 4 runs (77 atoms, 9 k-points): from 56 s (7 steps) to 1.8 min (13 steps) on 16 vCPUs (AMD EPYC), summing to 5.5 min.", "r²SCAN single point, 8 runs (77 atoms): from 44 s to 63 s (both of those: 9 k-points, spin-polarised) on 16 vCPUs (AMD EPYC), summing to 6.9 min.", "r²SCAN single point, 2 runs (11 atoms): 12 s (63 k-points) and 13 s (112 k-points) on 4 vCPUs (AMD EPYC).", "Together these used 3.8 vCPU-hours.", "Its runs, timed or not, include those on the perfect crystal."]}}